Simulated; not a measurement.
{"formula": "CsPbVS4", "space_group": "P2_1/m", "property": "Bader charges", "method": {"name": "r²SCAN+rVV10, with Bader's analysis of the density", "program": "our DFT code", "known_error": "In our tests on over 100 crystals, our DFT code's and VASP's mean charges of an element differed by 0.01 e in the median, and by about 0.3 e at most, in perchlorates, where our DFT code's match a calculation with all the electrons."}, "notes": ["Sites are numbered by element in the order of the structure's list, and are given only where an element's atoms differ by 0.05 e or more.", "A Bader charge is not an oxidation state: in a salt it's usually smaller, and in an alloy it also counts how the atoms share the space.", "Our own script averages the atoms' charges, and gives any maximum of the density on a bond between two like atoms of a non-metal or metalloid to those atoms.", "The values leave out spin–orbit coupling."], "caution": "The crystal's structure or ground state is in some doubt; see the notes after the results.", "structure": {"cell": {"a": 6.702, "b": 6.858, "c": 9.245, "beta": 108.19}, "sites": [["Cs", "2e", 0.2172, 0.25, 0.4303], ["Pb", "2e", 0.255, 0.25, 0.9502], ["V", "2e", 0.6958, 0.25, 0.8221], ["S", "2e", 0.8882, 0.25, 0.6749], ["S", "2e", 0.891, 0.25, 0.0543], ["S", "4f", 0.5077, 0.5005, 0.2151]], "relaxed_in": "r²SCAN+rVV10", "starting_structure": "a calculated one from the Alexandria database"}, "values": {"mean_charges_e": {"Cs": 0.84, "Pb": 1.16, "V": 1.6, "S": -0.9}, "charges_of_unlike_sites_e": {"S1": -0.94, "S2": -0.87, "S3": -0.89}, "mean_basin_volumes_Å3": {"Cs": 38.3, "Pb": 23.9, "V": 9.5, "S": 32.4}}, "ground_state": {"method": "r²SCAN+rVV10", "program": "our DFT code", "energy_above_hull_meV_per_atom": 0, "magnetic_order": "none"}, "notes_on_the_results": {"notes": ["The remaining notes are on the crystal's structure and ground state.", "Spin–orbit coupling narrows the gap in r²SCAN+rVV10 little, if at all. In our tests on such compounds of Pb, Bi or Po, that gap was typically 20 to 30% narrower than HSE06's, which may itself be too wide."]}, "run_times": {"this_property": ["Our DFT code, r²SCAN+rVV10 single point with Bader charges (14 atoms, 96 k-points): 16 s on 16 vCPUs (Intel Xeon)."]}}